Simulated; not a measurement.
{"property": "binding of a point defect to a dislocation", "host": "CdTe", "host_structure": "zinc-blende", "dislocation": "Frank partial of interstitial type", "burgers_vector": "1/3⟨111⟩, 3.79 Å long", "line": "⟨110⟩", "fault_plane": "{111}", "core": "Cd core", "form": "a bonding that the learned potential proposed", "defect": "Zn in place of Cd", "series": ["Substitutes for Cd, and its vacancy, at the Frank partial of interstitial type (Cd core) in CdTe, by defect", "Zn in place of Cd at the dislocations of CdTe, by dislocation"], "definition": "The defect's energy in the perfect crystal less that at its best place found at the core, each over the same cell without it, so that a positive value means attraction. The defect is defined by the atoms added and removed, and may take any shape. The main value has the Fermi level 65% of the way up each method's own gap, which is about as near to the middle as the clean cores stay neutral in HSE06, and on each side the charge that HSE06 makes stable there, among those found. The cores' own bands keep their filling.", "cell": "A periodic cell of 624 atoms, 18.5 Å long along the line, has two straight dislocations of opposite sign, joined by a ribbon of extrinsic stacking fault. Each lies 24 Å from the nearest other, and the cell was strained to cancel its mean stress, except along the line. The two cores are chemically unlike, and can carry opposite charges, which shifts each one's electrostatic potential. One dislocation takes the defect.", "method": "Plane-wave PAW DFT in our DFT code, at 0 K, with no vibrations or spin–orbit coupling. Every run has a cutoff of 330 eV (the middle of its fade, and below the program's default for many elements), with our DFT code's larger frozen core for Cd and Te, and Gaussian smearing of 0.01 eV. r²SCAN relaxed the structures, at its own lattice. The values in HSE06 and a dielectric-dependent r²SCAN hybrid (13.3% exact exchange, which is 1/ε∞ in r²SCAN) are single points on those. Each supercell's energy follows our DFT code's search for lower electronic states, magnetic ones included. The reference is a perfect supercell of 576 atoms with the same length along the line. Forces are under 0.02 eV/Å, at the k-point (¼, ¼, ¼). Charged cells have Kumagai and Oba's correction, with r²SCAN's static permittivity (a mean of 10.7), and the two cells are aligned by the potential at the atoms farthest from the cores. A charge counts only where our own test finds its carriers bound to the defect, and not spread through the cell or along a core. A carrier that only a hybrid's own relaxation would trap is missed.", "search": "At the core the learned potential PET-MAD made 64 relaxations, from unlike sites and from random leaps. At each charge of the main search another learned potential relaxed 44 starts. DFT relaxed 18 structures: the lowest of those and some sites picked for their strain or bonding, and at other charges its own lowest and some with a bond opened. The perfect crystal was searched likewise, with 4 in DFT.", "known_errors": "This kind of calculation missed its small check against measurements. In Si, r²SCAN binds neutral O 44% and neutral B 90% more strongly than measured, and neutral Au 53% more weakly, though measurements average over sites. A weaker check of sites, mostly against images of nitride alloys, passed with 9 of 10: in eight cases in GaN, AlN and diamond (four from one experiment) r²SCAN puts the solute on the observed side of the core, as its size alone would, and in GaN it picks the dislocation that gathers more Al, but not the one that gathers more Mg. Binding energies in other hosts, and the charge levels, are unchecked. In 15 repeats, a cell with 1.8 times the atoms changed r²SCAN's binding by 0.025 eV (3%) on average, and by up to 0.08 eV (20%) for a charged dopant in GaAs. In 5, a longer line changed it by 0.016 eV (1%) on average. In 29 random cases, two searches from different seeds, one twice as wide and neither with exchanges of atoms, gave main values within 0.05 eV in 25. For a vacancy and an interstitial in SiC they differed by 0.6 and 0.7 eV (19 and 66%). In 6 cases the energy at some charge differed by over 0.1 eV, so the other charges and the levels are less sure. On 67 bindings in 14 semiconductors, r²SCAN in VASP differed by 0.024 eV (2%) on average, and at most by 0.18 eV (43%), for Cu in InP. That leaves out five in which VASP ended in another spin state, and those in which it gave no value. In 58 tests of r²SCAN, PBEsol and RPBE on small cells, these settings gave forces within 0.5% of those at 600 eV with the default cores.", "charge": {"at_the_core": 0, "in_the_perfect_crystal": 0}, "binding_energy_eV": {"r²SCAN": 0.18, "HSE06": 0.18, "dielectric-dependent r²SCAN hybrid": 0.19}, "agreement": "All find attraction. They span 0.01 eV, or 5% of their mean size.", "by_charge": {"+2": {"r²SCAN at the core": "4 Te + 1 Cd at 2.56–3.12 Å, 0.0 μB, but not stable while the clean core is neutral, so the core itself may hold these carriers", "r²SCAN in the perfect crystal": "leaves holes in a band"}, "0": {"r²SCAN at the core": "4 Te at 2.61–2.65 Å, 0.0 μB", "r²SCAN in the perfect crystal": "4 Te at 2.68 Å, 0.0 μB", "binding_eV": {"r²SCAN": 0.18, "HSE06": 0.18}}, "−2": {"r²SCAN at the core": "changes the other dislocation's bonds, probably by passing carriers to it", "r²SCAN in the perfect crystal": "leaves electrons in a band"}}, "charge_levels": {"about": "Transitions between the charges that count, in eV above the perfect crystal's valence edge, so with no shallow, hydrogen-like ones. HSE06 has only the charges that r²SCAN makes stable, or nearly so, in or near its gap, at the core or in the crystal. The core's are given only within the window in which the clean core stays neutral, as judged by the clean array's bands and by opening or forming a bond to trap two carriers, with like trials of one.", "r²SCAN": {"crystal's_gap": 1.17, "in_the_perfect_crystal": "none found", "window": [0.67, 1.15], "at_the_core": "none found", "binding_eV_with_the_Fermi_level_at_the_window's_ends": [0.18, 0.18]}, "HSE06": {"crystal's_gap": 1.52, "in_the_perfect_crystal": "none found", "window": [0.93, 1.49], "at_the_core": "none found", "binding_eV_with_the_Fermi_level_at_the_window's_ends": [0.18, 0.18]}}, "by_place": {"about": "r²SCAN's binding at each unlike place that it relaxed, with the charge 0 there and in the perfect crystal.", "columns": ["x from the core's middle (Å)", "y", "the clean site's volume (% over the crystal's)", "nearest atoms", "binding (eV)"], "rows": [[3.8, -2.1, -6.7, "4 Te at 2.61–2.65 Å", 0.18], [3.8, -2.1, -6.7, "4 Te at 2.62–2.65 Å", 0.18], [5.0, 1.5, -5.1, "4 Te at 2.62–2.65 Å", 0.17], [-11.4, -11.7, 0.2, "4 Te at 2.68 Å", 0.0, "between the dislocations"], [0.4, -0.9, -5.1, "1 Cd + 2 Te at 2.53–2.70 Å", -0.12], [-1.9, -4.8, 5.4, "4 Te at 2.68–2.78 Å", -0.17], [3.9, -2.1, -6.7, "4 Te at 2.62–2.68 Å", -0.36]]}, "structures_in_r²SCAN": {"about": "Of the main states. Atoms are given in Å from the guest, with z along the line, and at the core y normal to {111}. The crystal's nearest neighbours are 2.84 Å apart. A Löwdin charge depends on its basis, and suits only a comparison of the two places.", "clean_core": {"period_ang": 4.64, "in_9.27_ang_of_line": {"rings_of_3_4_5_or_7_atoms": {"5": 2, "7": 4}, "atoms_without_their_four_usual_neighbours": {"Cd bonded to 1 Cd and 2 Te": 4}}, "shortest_and_longest_bonds_ang": {"Cd–Te": [2.79, 2.97], "Cd–Cd": [2.66, 2.66]}, "least_and_greatest_bond_angle_deg": [76, 154]}, "at_the_core": {"ang_from_the_core's_middle": 4.4, "side": "the extra half-plane's (compressed)", "clean_site's_Voronoi_volume_percent_over_the_crystal's": -6.7, "clean_site's_neighbours": {"Te": 4}, "electron's_potential_energy_at_the_clean_site_over_the_far_atoms'_eV": 0.3, "nearest_atoms": "4 Te at 2.61–2.65 Å", "ang_off_its_site": 0.06, "host_atoms_that_moved_over_0.3_bonds": 0, "Lowdin_charge_e": 1.18, "moment_added_to_the_cell_muB": 0.0, "atoms": ["Zn 0.00 0.00 0.00", "Te -0.16 2.61 0.17", "Te 2.46 -0.96 0.07", "Te -1.33 -0.69 -2.18", "Te -1.34 -0.71 2.17", "Cd -3.37 1.33 1.96", "Cd 1.13 3.57 -2.12", "Cd -1.56 -3.47 -2.15", "Cd -2.75 3.29 -0.98", "Cd 3.85 -0.10 -2.21", "Cd -3.38 1.31 -2.65", "Cd 1.15 3.56 2.48", "Cd 2.45 -3.77 0.13", "Cd 3.87 -0.10 2.36", "Te -0.27 -4.52 0.15", "Cd -1.57 -3.49 2.45", "Cd 0.00 -0.06 4.56", "Cd 0.00 -0.06 -4.61"]}, "in_the_perfect_crystal": {"nearest_atoms": "4 Te at 2.68 Å", "ang_off_its_site": 0.0, "host_atoms_that_moved_over_0.3_bonds": 0, "Lowdin_charge_e": 1.17, "moment_added_to_the_cell_muB": 0.0, "relaxation_volume_from_the_cell's_pressure_ang3": -14.7, "atoms": ["Zn 0.00 0.00 0.00", "Te -2.53 -0.89 0.00", "Te 0.00 2.68 0.00", "Te 1.26 -0.89 2.19", "Te 1.26 -0.89 -2.19", "Cd -1.32 3.74 2.29", "Cd 3.97 0.00 -2.29", "Cd -3.97 0.00 -2.29", "Cd -1.32 3.74 -2.29", "Cd -3.97 0.00 2.29", "Cd 1.32 -3.74 2.29", "Cd 1.32 -3.74 -2.29", "Cd 3.97 0.00 2.29", "Cd -2.65 -3.74 0.00", "Cd 2.64 3.74 0.00", "Cd 0.00 0.00 4.59", "Cd 0.00 0.00 -4.59"]}}, "run_times": ["r²SCAN relaxation of the host alone in the dipole's cell, with a search for lower electronic states, in our DFT code (624 atoms): 90 s on one H100.", "a search of a defect's sites and shapes, with the learned potential PET-MAD, 2 runs (576 to 624 atoms): 197 to 241 s each on 16 vCPUs (AMD EPYC, AMD EPYC 9755).", "r²SCAN relaxation of the defect in the dipole's cell, with a search for lower electronic states, in our DFT code, 18 runs (624 atoms): 90 to 952 s each on one H100.", "relaxations with a learned potential, and not DFT, 6 runs (576 to 624 atoms): 5 to 16 s each on one shared H100.", "r²SCAN relaxation of the host after the guest has left, in the dipole's cell, with a search for lower electronic states, in our DFT code, 4 runs (624 atoms): 86 to 146 s each on one H100.", "HSE06 single point of the defect in the dipole's cell, with a search for lower electronic states, in our DFT code, 3 runs (624 atoms): 192 to 200 s each on one H100.", "HSE06 single point of the host alone in the dipole's cell, with a search for lower electronic states, in our DFT code (624 atoms): 216 s on one H100.", "r²SCAN relaxation of carriers that the clean core traps, in the dipole's cell, with a search for lower electronic states, in our DFT code, 7 runs (624 atoms): 167 to 563 s each on one H100.", "HSE06 single point of carriers that the clean core traps, in the dipole's cell, with a search for lower electronic states, in our DFT code, 2 runs (624 atoms): 215 to 216 s each on one H100.", "dielectric-dependent r²SCAN hybrid single point of the defect in the dipole's cell, with a search for lower electronic states, in our DFT code (624 atoms): 318 s on one H100.", "dielectric-dependent r²SCAN hybrid single point of the host alone in the dipole's cell, with a search for lower electronic states, in our DFT code (624 atoms): 301 s on one H100.", "r²SCAN relaxation of the host alone in the perfect supercell, with a search for lower electronic states, in our DFT code (576 atoms): 61 s on one H100.", "r²SCAN relaxation of the defect in the perfect supercell, with a search for lower electronic states, in our DFT code, 4 runs (576 atoms): 67 to 90 s each on one H100.", "HSE06 single point of the defect in the perfect supercell, with a search for lower electronic states, in our DFT code (576 atoms): 166 s on one H100.", "HSE06 single point of the host alone in the perfect supercell, with a search for lower electronic states, in our DFT code (576 atoms): 135 s on one H200.", "dielectric-dependent r²SCAN hybrid single point of the defect in the perfect supercell, with a search for lower electronic states, in our DFT code (576 atoms): 252 s on one H100.", "dielectric-dependent r²SCAN hybrid single point of the host alone in the perfect supercell, with a search for lower electronic states, in our DFT code (576 atoms): 201 s on one H200."]}